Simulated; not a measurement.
{"formula": "CsAgPtF6", "space_group": "P312", "property": "refractive index and optical absorption", "method": {"name": "r²SCAN by independent particles, moved to HSE06's gap, without excitons, local fields, phonons or spin–orbit coupling", "program": "dft", "known_error": "In our tests on 54 crystals with direct gaps over 1.2 eV, it missed the refractive index measured below the gap by 3% on average, while Abbe numbers were about a quarter too high, and absorption near the edge was often only half the measured."}, "notes": ["If p, d or f levels of Pt form a band edge, spin–orbit coupling mixes them, which can brighten a weak or forbidden transition, though not one that parity forbids, and can shrink the spread between polarisations.", "If this gap lies between the filled and the empty d levels of Pt, excitations within that shell can absorb light far below it.", "The onsets share the error of HSE06's gap. We have no test on such crystals, and in our tests on nine compounds of Pd, Pt or Ir without moments, none an oxide, fluoride or chloride, HSE06 missed the measured gap by 0.3 eV on average, either way.", "Coordinates of k are in the reciprocal axes of the conventional cell.", "The remaining notes are on the crystal's structure and ground state.", "r²SCAN puts Cu's and Ag's filled d levels too high, so such a compound's gap is typically 1 to 2 eV too narrow, and can close."], "structure": {"cell": {"a": 6.03, "c": 6.07}, "sites": [["Cs", "1a", 0, 0, 0], ["Ag", "1d", "1/3", "2/3", 0.5], ["Pt", "1f", "2/3", "1/3", 0.5], ["F", "6l", 0.4025, 0.0619, 0.6792]], "relaxed_in": "r²SCAN", "starting_structure": "a calculated one from the Alexandria database"}, "values": {"refractive_index_at_long_wavelengths": 1.54, "electronic_permittivity": 2.36, "refractive_index_at_589_nm": 1.56, "refractive_index_at_589_nm_by_polarisation": {"across c": 1.57, "along c": 1.53}, "birefringence_at_long_wavelengths": 0.037, "birefringence_at_589_nm": 0.044, "abbe_number": 38, "onset_of_direct_absorption_at_1_per_μm_eV": 4.38, "onset_above_band_gap_eV": 0.01, "onset_of_direct_absorption_at_10_per_μm_eV": 4.44, "direct_absorption_at_589_nm_per_μm": 0, "efficiency_of_an_ideal_solar_cell_0.5_μm_thick_by_direct_absorption_percent": 0.0}, "ground_state": {"method": "r²SCAN", "program": "dft", "energy_above_hull_meV_per_atom": 27, "magnetic_order": "none"}, "notes_on_the_results": {"notes": ["Every transition is moved up by 1.62 eV, which makes the least direct gap 4.37 eV, as in HSE06. That is also its band gap.", "The transition across r²SCAN's least direct gap, at a point near k = (0.67, −0.33, 0.04), is weak: its Kane energy 2|p|²/m is 0.02 eV, as a mean over polarisations (0.03 across c and 0.00 along c). No transition at that point up to 3.0 eV higher has a mean Kane energy of 1 eV. But absorption is strong just above that gap, so the transition across the least direct gap doesn't describe the edge.", "Some polarisation reaches 1 per μm at 4.38 eV, and at 4.56 eV all of them do, a spread of 0.18 eV. By axis, it is first reached at 4.38 eV across c and 4.56 eV along c.", "Up to 11 eV, the mean ε₂, smoothed by 0.1 eV, has 5 peaks, of which the lowest in energy and the most prominent are 1.2 at 4.5 eV, 3.6 at 7.8 eV, 9.1 at 9.0 eV and 1.0 at 9.9 eV."]}, "run_times": {"this_property": ["HSE06 single point with band energies (9 atoms, 4×4×4 k-mesh, bands at 3 k-points): 17 s on 16 vCPUs (AMD EPYC).", "r²SCAN single point with independent-particle optics (9 atoms, 96 k-points, 86 bands, k·p interpolation between the k-points): 41 s on 4 vCPUs (Intel Xeon).", "r²SCAN single point with independent-particle optics (9 atoms, 96 k-points, 1 k-point for the optics, 23 empty bands): 19 s on 4 vCPUs (Intel Xeon).", "Together these used 8.5 vCPU-minutes."]}}